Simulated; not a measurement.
{"formula": "Ca8AgSn2", "space_group": "C2/m", "property": "orbital make-up of the electronic states", "method": {"name": "r²SCAN, with Löwdin's projections of the states", "program": "our DFT code", "known_error": "In our tests on 61 crystals, our DFT code and VASP agreed within 0.05 eV on a centre and 1 point on a share nine times in ten, but another choice of orbitals often changes a share by 10 to 60% of itself, and typically moves a centre by 0.1 eV, or by 0.3 for an early metal's d and 0.7 for a metal's p."}, "notes": ["Our DFT code projects the states on free atoms' orbitals, made orthogonal by Löwdin's method, and our own script averages over energy, so counts and shares are approximate.", "A shell's centre is the mean energy of the middle 80% of its filled states, over all its element's atoms, and its marks are the means around their 10% and 90% points. Its count includes its share of the bonds, so a formally empty shell has one too.", "Energies are from the Fermi level, and states are counted down to −12 eV, or −17 for Sn 5s and Sn 5p. A shell may have gaps between its marks, so its centre is a mean and needn't be a level. Weight in a distant band can pull a mark far out, and the centre too.", "Densities of states are of both spins, and are converged to about 5%, except beside narrow peaks and in dips. Those at the Fermi level are averaged over about 0.1 eV, so beside a steep edge they take in its tail.", "The rest of the states lies in shells that aren't named, such as most elements' outer s, or in no orbital, as between the atoms. Most metals' empty p shells aren't projected on, so their neighbours' counts and shares take in part of that weight.", "The empty d shell of Ca is projected on for the shares, and not for the counts.", "The d shell of Ca is wide enough to take in part of the neighbours' states, so its weight at the Fermi level can be too high.", "These states are calculated without spin–orbit coupling, which would split Sn 5p."], "values": {"filled_shells": {"Ag 4d": {"electrons_per_atom": 9.9, "centre_eV": -4.96, "lower_mark_eV": -5.0, "upper_mark_eV": -4.9}, "Sn 5s": {"electrons_per_atom": 1.7, "centre_eV": -7.48, "lower_mark_eV": -7.8, "upper_mark_eV": -5.2}, "Sn 5p": {"electrons_per_atom": 4.5, "centre_eV": -2.03, "lower_mark_eV": -3.1, "upper_mark_eV": -0.9}}, "states_at_the_fermi_level_per_eV_per_atom": 0.49, "mean_states_per_eV_per_atom_in_ranges_from_the_fermi_level": {"−1.5 to 0 eV": 0.44, "−0.3 to 0 eV": 0.42, "0 to 0.3 eV": 0.62, "0 to 1.5 eV": 1.02}, "shares_at_the_fermi_level_percent": {"Ca 3d": 63, "Sn 5p": 5, "Ag 4d": 1, "the rest": 30}, "states_at_the_fermi_level_per_eV_per_atom_of_its_element": {"Ca 3d": 0.43, "Ag 4d": 0.056, "Sn 5s": 0.01, "Sn 5p": 0.13}}, "structure": {"cell": {"a": 19.207, "b": 5.295, "c": 7.413, "beta": 108.22}, "sites": [["Ca", "4i", 0.0959, 0, 0.4365], ["Ca", "4i", 0.1568, 0, 0.9493], ["Ca", "4i", 0.2955, 0, 0.707], ["Ca", "4i", 0.4738, 0, 0.2102], ["Ag", "2a", 0, 0, 0], ["Sn", "4i", 0.3141, 0, 0.2936]], "relaxed_in": "r²SCAN", "starting_structure": "a calculated one from the Alexandria database"}, "ground_state": {"method": "r²SCAN", "program": "our DFT code", "energy_above_hull_meV_per_atom": 51, "magnetic_order": "none"}, "notes_on_the_results": {"notes": ["Within 1.5 eV of the Fermi level the density of states, per eV and atom and averaged over about 0.1 eV, is highest (1.41) at +1.00 eV. Within 1.5 eV of the Fermi level it is lowest (0.084) at −1.35 eV."]}, "run_times": {"this_property": ["Our DFT code, r²SCAN single point with density of states, 2 runs (11 atoms, 245 k-points, 1,690-point k-mesh for the density of states): 1.8 min each on 16 vCPUs (AMD EPYC).", "Of these, the runs added for the analysis of the shells (methods run: r²SCAN) used 29 vCPU-minutes.", "Of these, the runs added for the analysis of the Fermi level (methods run: r²SCAN) used 29 vCPU-minutes.", "A calculation may also rest on runs that weren't added for it."]}}